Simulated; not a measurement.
{"formula": "C19H15BrN2O", "space_group": "P-1", "property": "spin–orbit splittings at the band edges", "method": {"name": "r²SCAN with spin–orbit coupling", "program": "dft", "known_error": "In our tests on 11 semiconductors with no atom heavier than tellurium, r²SCAN's split-off energies were typically 5% under the measured ones (in Carrier and Wei, arXiv:cond-mat/0403409), while its gaps are usually too narrow, and its spin splittings have had only one test against measurement (Sakano et al., arXiv:1205.3005)."}, "notes": ["The bands, and so the gap, were made self-consistent with spin–orbit coupling, with no atom moved.", "The crystal has an inversion, which with time reversal keeps every level twofold, so no band's spins are split.", "Coordinates of k are in the reciprocal axes of the conventional cell."], "caution": "The crystal's structure or ground state is in some doubt; see the notes after the results.", "structure": {"cell": {"a": 8.498, "b": 8.918, "c": 10.985, "alpha": 68.74, "beta": 86.05, "gamma": 80.13}, "sites": [["C", "2i", 0.0146, 0.1819, 0.397], ["C", "2i", 0.0146, 0.2197, 0.1309], ["C", "2i", 0.016, 0.2429, 0.9919], ["C", "2i", 0.1289, 0.778, 0.7978], ["C", "2i", 0.1358, 0.7082, 0.0813], ["C", "2i", 0.1275, 0.7969, 0.6677], ["C", "2i", 0.1254, 0.3943, 0.7092], ["C", "2i", 0.1677, 0.7967, 0.1566], ["C", "2i", 0.1575, 0.1755, 0.3293], ["C", "2i", 0.1603, 0.1909, 0.1982], ["C", "2i", 0.1795, 0.4318, 0.5814], ["C", "2i", 0.1883, 0.2485, 0.8067], ["C", "2i", 0.2472, 0.5751, 0.0778], ["C", "2i", 0.2948, 0.3206, 0.5492], ["C", "2i", 0.3093, 0.754, 0.2254], ["C", "2i", 0.3064, 0.1359, 0.7747], ["C", "2i", 0.3556, 0.1737, 0.6439], ["C", "2i", 0.3877, 0.5307, 0.1488], ["C", "2i", 0.4197, 0.6202, 0.2223], ["H", "2i", 0.0144, 0.1698, 0.4988], ["H", "2i", 0.0374, 0.4807, 0.7359], ["H", "2i", 0.0809, 0.8991, 0.1609], ["H", "2i", 0.1336, 0.547, 0.5072], ["H", "2i", 0.2404, 0.7658, 0.8448], ["H", "2i", 0.2232, 0.5045, 0.0209], ["H", "2i", 0.2699, 0.1563, 0.3776], ["H", "2i", 0.2713, 0.187, 0.0449], ["H", "2i", 0.3334, 0.8239, 0.2827], ["H", "2i", 0.3374, 0.3506, 0.4492], ["H", "2i", 0.3417, 0.9755, 0.9626], ["H", "2i", 0.4436, 0.0854, 0.6193], ["H", "2i", 0.4761, 0.9347, 0.8507], ["H", "2i", 0.4713, 0.4247, 0.1474], ["H", "2i", 0.5291, 0.5856, 0.2779], ["O", "2i", 0.3014, 0.1785, 0.1379], ["N", "2i", 0.155, 0.2143, 0.9395], ["N", "2i", 0.3681, -0.0087, 0.8683], ["Br", "2i", 0.3252, 0.7887, 0.5765]], "relaxed_in": "r²SCAN+rVV10", "starting_structure": "a measured one from the Crystallography Open Database"}, "values": {"r²SCAN_gap_without_the_coupling_eV": 1.81, "r²SCAN_gap_with_the_coupling_eV": 1.81, "valence_top_at": "zone-boundary point k = (0.5, 0.5, 0)", "conduction_bottom_at": "zone-boundary point k = (0.5, 0.5, 0.5)", "valence_spin_splitting_meV": 0, "valence_spin_splitting_coefficient_α_eV_Å": 0, "conduction_spin_splitting_meV": 0, "conduction_spin_splitting_coefficient_α_eV_Å": 0}, "ground_state": {"method": "r²SCAN+rVV10", "program": "dft", "energy_above_hull_meV_per_atom": 228, "magnetic_order": "none"}, "notes_on_the_results": {"notes": ["Without the coupling, neither edge is a threefold level that lies clear of the other bands, so no split-off energy is given.", "The remaining notes are on the crystal's structure and ground state.", "Its volume ends 6% smaller than in the measured structure from which it began. The calculation leaves out thermal and zero-point expansion.", "In our tests on crystals of molecules, so narrow a gap in r²SCAN+rVV10 was typically 25 to 40% narrower than HSE06's, which may itself be too narrow."]}, "run_times": {"this_property": ["r²SCAN single point, 2 runs (76 atoms): 15 s (18 k-points) and 46 s (72 k-points) on 16 vCPUs.", "r²SCAN single point with band energies, 3 runs (76 atoms, 18 k-points): from 24 s (bands at 30 k-points) to 45 s (bands at 70 k-points) on 16 vCPUs, summing to 97 s.", "r²SCAN+SOC single point with band energies (76 atoms, 18 k-points, with a search for the band edges over many further k-points): 39 s on 16 vCPUs (AMD EPYC).", "Together these used 53 vCPU-minutes."]}}